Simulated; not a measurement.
{"title": "Infrared bands before and after a step. Ligand exchange on a hydrogen-ended face, on 4H-SiC(0001), with one H on each top Si atom: HfCl₄ binds at Si–H and loses Cl as HCl", "sort": "ligand exchange on a hydrogen-ended face", "process": "Steps of this sort occur in a precursor's half-cycle of atomic layer deposition. These molecules and this surface are one of many combinations that were calculated for comparison, and need not be a working process.", "equation": "Si–H* + HfCl₄ → Si–HfCl₃* + HCl", "notation": "A star marks what is bound to the surface.", "surface": "4H-SiC(0001), with one H on each top Si atom", "molecules": ["HfCl₄, hafnium tetrachloride", "HCl, hydrogen chloride"], "series": [{"series": "on several surfaces: HfCl₄ binds at X–H and loses Cl as HCl", "what_changes": "the surface", "here": "4H-SiC(0001), with one H on each top Si atom"}, {"series": "on 4H-SiC(0001), with one H on each top Si atom: MCl₄ binds at Si–H and loses Cl as HCl", "what_changes": "the central atom M", "here": "Hf"}, {"series": "on 4H-SiC(0001), with one H on each top Si atom: HfL₄ binds at Si–H and loses L as HL", "what_changes": "the ligand L", "here": "Cl"}], "method": {"structures": "The slab was cut from the bulk crystal, with 4 bilayers and an H-capped back. The lowest bilayer and its H are held. The cell has r²SCAN+rVV10's own lattice constants. It ends on a hexagonally stacked bilayer, which is one of this polytype's two sorts of terrace. A learned potential (or in a few steps a rule) proposed the step's product, and r²SCAN+rVV10 in our DFT code relaxed it and the surface before the step. Lower forms may exist. The periodic cell is 10.65 by 10.65 Å at 120°, with about 10 Å of vacuum along z. For this record each method relaxed all but the 36 held atoms again, in that same cell, by our quasi-Newton optimiser on VASP's forces, to 0.015 eV/Å unless a doubt says otherwise.", "dft": "Plane-wave PAW DFT in VASP 6.6.1, with a cutoff of 520 eV, the Γ point alone, Gaussian smearing of 0.01 eV, a dipole correction, and no spin unless a note says so. A value is r²SCAN+rVV10's unless it names another method.", "vibrations": "Each method's force constants are from central differences of its forces, at ±0.03 Å, or ±0.015 Å for an H on C, N, O, F or another H. Only the atoms whose positions are listed move: the added and the reacting groups, some other groups whose bond to H the step stretches, shortens or turns, and some of the atoms that hold them. The others are held in place, and atoms that a translation of the slab relates share their constants.", "bands": "A band gathers nearby modes with one assignment, and gives their summed intensity and their mean wavenumber, weighted by the intensities of r²SCAN+rVV10's modes. Another method's modes, and those with every moving H replaced by D, are matched by overlap, and left out where that is poor. Modes under 300 cm⁻¹ aren't given, nor the slab's own, nor most that are dark because like groups move out of phase. A band's coupling is the kinetic energy that the held neighbours would have as free masses, as a share of its own. It's stated from 4%, where the band is less sure, and the band is left out from 8%, or from 30% for a ligand's own motion. Some that are given still lie among the slab's own phonons, and would mix with them.", "assignments": "Our code makes the assignments, by each bond's share of the potential energy and the bends' kinetic energies. Shares are rough for bends, and for bonds in a ring or a bridge, so a name with a share under half is unsure too. “On” lists a group's bonded neighbours, and a dash says nothing of a bond's order. Symmetric and antisymmetric compare a bridge's bonds to like atoms, and otherwise the like bonds of the atom that is named first. A force constant is the Cartesian one between the bond's two atoms, along the bond, and not a valence one.", "intensities": "An intensity is the usual double-harmonic one, per mole of cells, for only the named directions of the field. The normal one is from the slope of the whole cell's dipole, so it includes the slab's screening, and is that for a field in the vacuum. That slope is found from the forces in fields of ±0.1 V/Å. The in-plane one sums both directions, from PBEsol's Born charges by perturbation theory, with no dipole correction. These are rough on so few k-points, and what their sum misses zero by is taken off the slab's own heavy atoms. ", "anharmonicity": "“With anharmonicity” is an estimate for stretches of H, which takes each bond as a Morse oscillator whose exponent is from DFT's forces at ±0.06 Å, with one exponent for all of a carbon's H. It's rough for hydrogen-bonded groups."}, "known_errors": ["Against 31 measured bands of groups on semiconductors, r²SCAN+rVV10's wavenumbers (with anharmonicity for stretches of H, and otherwise harmonic) are a median 0.6% off, or 12 cm⁻¹, with 12 too high. 30 are within 6%, and the worst is 7% off. Of 23 differences of 20 cm⁻¹ or more between like bands, 23 have the right sign, and their median error is 30%. That passed our marks, which were a median of 2.5%, nine in ten within 6%, four signs in five, and differences to 50%.", "Intensities weren't checked on surfaces. In 21 measured bands of 8 small gases, r²SCAN+rVV10's are a median 18% off, and lie between 0.7 and 1.6 times the measured ones, which are themselves unsure by 10 to 20%.", "On 10 structures, letting one more shell of atoms move moved the bands above 1200 cm⁻¹ by a median of under 0.1% (at most 0.9%), and moved or split the lower ones by a median 0.7% (at most 7.4%). The former's intensities of over 10 km/mol changed by a median of under 1% (at most 87%).", "On 10 structures, a cutoff of 800 eV with finer grids (or on a metal a finer k-mesh and semicore shells) moved the bands above 1200 cm⁻¹ by a median 0.4% (at most 0.9%), and moved or split the lower ones by a median 0.2% (at most 2.1%). The former's intensities of over 10 km/mol changed by a median 3% (at most 25%).", "Wavenumbers are unscaled, and are for this one structure at rest, with its periodic images moving in phase. Overtones, Fermi resonances, line widths, temperature, other conformers and sites, and coupling to groups that are held are all left out."], "before_the_step": {"moving_atoms": "Si₅H₅", "modes_given": "15 of 30", "bands": [{"assignment": "Si–H stretch of SiH on three C", "at": "Si85 Si86 Si87 Si92 Si95", "modes": 5, "harmonic_per_cm": {"r²SCAN+rVV10": 2189, "rev-vdW-DF2": 2119, "PBEsol": 2120}, "range_per_cm": [2174, 2189], "with_anharmonicity_per_cm": 2113, "harmonic_with_D_per_cm": 1575, "in_plane_intensity_km_per_mol": {"PBEsol": 0.0}, "bond_Å": {"r²SCAN+rVV10": 1.49, "rev-vdW-DF2": 1.502, "PBEsol": 1.505}, "force_constant_eV_per_Å2": 15.8}, {"assignment": "bend of SiH on three C", "at": "Si85 Si86 Si87 Si92 Si95", "modes": 10, "harmonic_per_cm": {"r²SCAN+rVV10": 782, "rev-vdW-DF2": 754, "PBEsol": 733}, "range_per_cm": [772, 817], "harmonic_with_D_per_cm": 580, "normal_intensity_km_per_mol": {"r²SCAN+rVV10": 0.0, "rev-vdW-DF2": 0.0, "PBEsol": 0.0}}], "agreement": "rev-vdW-DF2's wavenumbers lie a mean 3.4% below r²SCAN+rVV10's. PBEsol's wavenumbers lie a mean 4.7% below r²SCAN+rVV10's."}, "after_the_step": {"moving_atoms": "HfSi₅H₄Cl₃", "modes_given": "14 of 39", "bands": [{"assignment": "Si–H stretch of SiH on three C", "at": "Si85 Si92", "modes": 2, "harmonic_per_cm": {"r²SCAN+rVV10": 2239, "rev-vdW-DF2": 2172, "PBEsol": 2155}, "with_anharmonicity_per_cm": 2167, "harmonic_with_D_per_cm": 1609, "in_plane_intensity_km_per_mol": {"PBEsol": 0.7}, "bond_Å": {"r²SCAN+rVV10": 1.482, "rev-vdW-DF2": 1.494, "PBEsol": 1.499}, "force_constant_eV_per_Å2": 16.4}, {"assignment": "Si–H stretch of SiH on three C", "at": "Si86 Si87", "modes": 2, "harmonic_per_cm": {"r²SCAN+rVV10": 2000, "rev-vdW-DF2": 1933, "PBEsol": 1892}, "range_per_cm": [1987, 2007], "by_field_per_cm": {"normal": 2005, "in_plane": 1999}, "with_anharmonicity_per_cm": 1921, "harmonic_with_D_per_cm": 1435, "bond_Å": {"r²SCAN+rVV10": 1.522, "rev-vdW-DF2": 1.534, "PBEsol": 1.547}, "force_constant_eV_per_Å2": 12.3}, {"assignment": "bend of SiH on three C", "at": "Si85 Si86 Si87 Si92", "coupling_percent": 4, "modes": 8, "harmonic_per_cm": {"r²SCAN+rVV10": 787, "rev-vdW-DF2": 756, "PBEsol": 743}, "range_per_cm": [764, 822], "by_field_per_cm": {"normal": 802, "in_plane": 787}, "harmonic_with_D_per_cm": 592}, {"assignment": "Hf–Cl stretch of Cl on Hf", "at": "Cl124 Cl125", "share_percent": 78, "mixed_with": "motion of the slab's own bonds (19%)", "coupling_percent": 13, "modes": 2, "harmonic_per_cm": {"r²SCAN+rVV10": 375, "rev-vdW-DF2": 363, "PBEsol": 368}, "range_per_cm": [366, 399], "by_field_per_cm": {"normal": 388, "in_plane": 372}, "harmonic_with_D_per_cm": 373, "bond_Å": {"r²SCAN+rVV10": 2.315, "rev-vdW-DF2": 2.324, "PBEsol": 2.312}, "force_constant_eV_per_Å2": 14.9}], "strongest_left_out_for_their_coupling": ["antisymmetric Hf–Cl stretch of Cl on Hf"], "agreement": "rev-vdW-DF2's wavenumbers lie a mean 3.4% below r²SCAN+rVV10's. PBEsol's wavenumbers lie a mean 4.2% below r²SCAN+rVV10's."}, "difference_spectrum": {"about": "r²SCAN+rVV10's harmonic spectrum of the moving groups alone, after the step less before, for a field along the normal, with Gaussian lines 20 cm⁻¹ wide at half height. These are its largest peaks above 950 cm⁻¹ that come from the bands given, each as the km/mol of one line of the same height. A band that only shifts makes a loss beside a gain, though one of the two can be too low or too weak to be listed. Gases aren't included. Nor are any groups that were held, whose intensities can change by as much or more, as an adsorbate screens or turns them.", "peaks": [{"per_cm": 2239, "mostly": "Si–H stretch of SiH on three C"}, {"per_cm": 2189, "mostly": "Si–H stretch of SiH on three C"}, {"per_cm": 2006, "mostly": "Si–H stretch of SiH on three C"}], "held_groups": "By PBEsol's forces in fields of ±0.1 V/Å, and with each bond as a local mode, the held bonds' stretches' summed normal intensity goes from 87 to 45 km/mol for 7 Si–H."}, "run_times": ["r²SCAN+rVV10 relaxation in VASP, after a rough warm-up in PBEsol (120 atoms): 698 s on 16 vCPUs (AMD EPYC).", "r²SCAN+rVV10 force constants and dipole derivatives by finite differences in VASP, after a rough warm-up in PBEsol (120 atoms): 2,609 s on 16 vCPUs (AMD EPYC).", "r²SCAN+rVV10 forces in two fields along the normal in VASP, after a rough warm-up in PBEsol (120 atoms): 795 s on 16 vCPUs (Intel Xeon).", "rev-vdW-DF2 relaxation in VASP, after a rough warm-up in PBEsol, 2 runs (120 to 123 atoms): 415 to 723 s each on 16 vCPUs (AMD EPYC).", "rev-vdW-DF2 force constants and dipole derivatives by finite differences in VASP, after a rough warm-up in PBEsol, 3 runs (120 to 123 atoms): 1,324 to 5,792 s each on 16 vCPUs (AMD EPYC).", "rev-vdW-DF2 forces in two fields along the normal in VASP, after a rough warm-up in PBEsol, 2 runs (120 to 123 atoms): 404 to 629 s each on 16 vCPUs (AMD EPYC).", "PBEsol relaxation in VASP, after a rough warm-up in PBEsol, 2 runs (120 to 123 atoms): 147 to 499 s each on 16 vCPUs (AMD EPYC).", "PBEsol force constants and dipole derivatives by finite differences in VASP, after a rough warm-up in PBEsol, 3 runs (120 to 123 atoms): 800 to 2,949 s each on 16 vCPUs (AMD EPYC).", "PBEsol Born charges by perturbation theory in VASP, after a rough warm-up in PBEsol, 2 runs (120 to 123 atoms): 1,477 to 6,507 s each on 16 vCPUs (AMD EPYC).", "PBEsol forces in two fields along the normal in VASP, after a rough warm-up in PBEsol, 2 runs (120 to 123 atoms): 245 to 317 s each on 16 vCPUs (AMD EPYC).", "r²SCAN+rVV10 relaxation in VASP, after a rough warm-up in PBEsol (123 atoms): 364 s on 32 vCPUs (AMD EPYC).", "r²SCAN+rVV10 force constants and dipole derivatives by finite differences in VASP, after a rough warm-up in PBEsol, 2 runs (123 atoms): 5,006 to 7,778 s each on 32 vCPUs (AMD EPYC, Intel Xeon).", "r²SCAN+rVV10 forces in two fields along the normal in VASP, after a rough warm-up in PBEsol (123 atoms): 270 s on 32 vCPUs (AMD EPYC)."]}